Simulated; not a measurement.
{"formula": "CaCoP", "space_group": "P4/nmm", "property": "Bader charges", "method": {"name": "r²SCAN+rVV10, with Bader's analysis of the density", "program": "our DFT code", "known_error": "In our tests on over 100 crystals, our DFT code's and VASP's mean charges of an element differed by 0.01 e in the median, and by about 0.3 e at most, in perchlorates, where our DFT code's match a calculation with all the electrons."}, "notes": ["A Bader charge is not an oxidation state: in a salt it's usually smaller, and in an alloy it also counts how the atoms share the space.", "Our own script averages the atoms' charges, and gives any maximum of the density on a bond between two like atoms of a non-metal or metalloid to those atoms.", "Electrons between the atoms, as in an electride, count as an atom's unless the density has a maximum there.", "The remaining notes are on the crystal's structure and ground state.", "r²SCAN puts the magnetic metals Cr, Fe and Co too low in energy beside many of their compounds, so one that has been made can seem unstable, most of all where that element is among its competing phases.", "r²SCAN+rVV10 can give a metal moments that are too large, or that the real one lacks, and can choose the wrong order."], "caution": "The crystal's structure or ground state is in some doubt; see the notes after the results.", "values": {"mean_charges_e": {"Ca": 1.26, "Co": 0.03, "P": -1.3}, "mean_basin_volumes_Å3": {"Ca": 17.1, "Co": 11.4, "P": 27.6}}, "structure": {"origin_choice": 2, "cell": {"a": 3.755, "c": 7.96}, "sites": [["Ca", "2c", 0.25, 0.25, 0.3029], ["Co", "2a", 0.75, 0.25, 0], ["P", "2c", 0.25, 0.25, 0.8533]], "relaxed_in": "r²SCAN+rVV10", "starting_structure": "a calculated one from the Alexandria database"}, "ground_state": {"method": "r²SCAN+rVV10", "program": "our DFT code", "energy_above_hull_meV_per_atom": 97, "magnetic_order": "ferromagnetic", "kind_of_order_is_decided_in_this_method": false}, "notes_on_the_results": {"notes": ["The remaining notes are on the crystal's structure and ground state.", "The magnetic order is undecided, since the lowest states are too close to rank with confidence."]}, "run_times": {"this_property": ["Our DFT code, r²SCAN+rVV10 single point with Bader charges (6 atoms, 800 k-points, spin-polarised): 45 s on 4 vCPUs (AMD EPYC)."]}}